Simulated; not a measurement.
{"formula": "Sr2FePaO6", "space_group": "Fm-3m", "property": "band gap", "method": {"name": "HSE06, without phonons or spin–orbit coupling, but for the values that name the coupling", "program": "dft", "known_error": "In our tests on 44 magnetic insulators of 3d metals, HSE06 missed the measured gap, mostly an edge of absorption, by 0.7 eV on average, and was usually too wide."}, "notes": ["Whether the gap is direct is judged in the zone of the magnetic cell, which is twice as large as the crystal's primitive cell and folds its bands.", "Excitations within a partly filled d shell can absorb light far below this gap.", "That is with the moments along c, and is only an estimate, since a magnet's band edges may be other states in the two methods.", "The remaining notes are on the crystal's structure and ground state.", "Few compounds of Pa have been made, so a missing competing phase is likelier than usual.", "r²SCAN+U can choose the wrong magnetic order, or give one to a crystal that really has none."], "caution": "The crystal's structure or ground state is in some doubt; see the notes after the results.", "structure": {"cell": {"a": 8.304}, "sites": [["Sr", "8c", 0.25, 0.25, 0.25], ["Fe", "4a", 0, 0, 0], ["Pa", "4b", 0.5, 0.5, 0.5], ["O", "24e", 0.2416, 0, 0]], "relaxed_in": "r²SCAN+U (U = 2.5 eV on Fe)", "starting_structure": "a guess, made by putting other elements into a known structure and scaling its cell"}, "values": {"band_gap_eV": 3.6, "gap_type": "indirect", "least_direct_gap_eV": 3.67, "band_gap_with_spin_orbit_eV": 3.41, "sizes_of_the_largest_moments_within_atomic_spheres_μB": {"Fe": 4.05}}, "ground_state": {"method": "r²SCAN+U", "program": "dft", "energy_above_hull_meV_per_atom": 81, "band_gap_eV": 2.6, "band_gap_with_spin_orbit_eV": 2.4, "magnetic_order": "antiferromagnetic"}, "notes_on_the_results": {"notes": ["The gap with spin–orbit coupling is HSE06's, less the 0.19 eV that the coupling takes from the gap in r²SCAN+U on this structure.", "The remaining notes are on the crystal's structure and ground state.", "In rougher runs, whose k-points may differ, another magnetic order lies only 0.1 meV per Fe above the one that is given, and has a gap in r²SCAN+U that is about 0.4 eV narrower."]}, "run_times": {"this_property": ["HSE06 single point with band energies (20 atoms, 36 k-points, bands at 2 k-points, spin-polarised): 4.0 min on 16 vCPUs (Intel Xeon)."]}}